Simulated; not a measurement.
{"formula": "K3Ag2NiF9", "space_group": "P-3m1", "property": "magnetic ordering temperature, exchange couplings and magnons", "method": {"name": "r²SCAN linear response, with a classical Monte Carlo", "program": "The DFT code and UppASD 6.0.2"}, "notes": ["The spins are turned slightly, with all the electrons free to relax, and the energy is mapped on E = −Σ J e·e over pairs of unit vectors, so a positive J favours parallel spins.", "The response leaves out the U with which the crystal was relaxed.", "The Curie–Weiss temperature is much rougher than an ordering temperature, and can have the wrong sign where couplings compete.", "A coupling's neighbours are the number of such pairs that an atom of its first site has, on average.", "An element's sites are numbered as they come in the structure.", "The remaining notes are on the crystal's structure and ground state.", "r²SCAN+U can choose the wrong magnetic order, or give one to a crystal that really has none."], "caution": "Some of these results are doubtful; see the notes after them.", "structure": {"cell": {"a": 5.958, "c": 7.316}, "sites": [["K", "1a", 0, 0, 0], ["K", "2d", "1/3", "2/3", 0.3347], ["Ag", "2d", "1/3", "2/3", 0.822], ["Ni", "1b", 0, 0, 0.5], ["F", "3e", 0.5, 0, 0], ["F", "6i", 0.1564, 0.8436, 0.6543]], "relaxed_in": "r²SCAN+U (U = 2.4 eV on Ni)", "starting_structure": "a calculated one from the Alexandria database"}, "values": {"curie_temperature_K": 366, "mean_field_temperature_K": 605, "curie_weiss_temperature_K": -348, "model_keeps_the_order": true, "magnon_bandwidth_meV": 791, "mean_spins_with_what_they_induce_μB": {"Ag": 0.8, "Ni": 1.59}, "chief_couplings": [{"pair": "Ag–Ni", "distance_Å": 4.17, "neighbours": 3, "spins": "opposed", "J_meV": -29.6}, {"pair": "Ag–Ni", "distance_Å": 6.04, "neighbours": 3, "spins": "opposed", "J_meV": 1.9}, {"pair": "Ag–Ag", "distance_Å": 4.31, "neighbours": 3, "spins": "parallel", "J_meV": 40.8}, {"pair": "Ag–Ag", "distance_Å": 5.96, "neighbours": 6, "spins": "parallel", "J_meV": -7.4}]}, "ground_state": {"method": "r²SCAN+U", "program": "dft", "energy_above_hull_meV_per_atom": 15, "magnetic_order": "ferrimagnetic"}, "notes_on_the_results": {"notes": ["An oxide or a halide without a gap is often a false metal, whose couplings can be far from the real crystal's.", "In this calculation it is a metal. The moment on F1 (0.13 μB) counts as induced, and not as a spin. Induced moments are by Hirshfeld's partitioning. Divalent silver is like divalent copper, for which KCuF₃ came out over four times too warm, and it has hardly been tested here.", "All of one atom's couplings add up to: Ag +162, Ni +145 meV. In such a sum each counts as positive where it favours this order. The model fades them out between 12 and 24 Å, and each sum is of the faded ones, though the chief couplings are given whole. In the model, parallel spins lie 107 meV per spin above this order, with the structure held.", "In the model this order is stable against every small turn, so no spiral, canting or other order lies lower.", "Pairs with the small moments of Ag carry 98% of the couplings. Such moments change their size as they turn, which the model leaves out, so the temperatures are rough.", "The magnons are from linear spin-wave theory without anisotropy, and long waves travel at 88 km/s in the fastest direction and 57 in the slowest. The higher magnons would be broadened by the electrons' spin flips.", "The response is on a k-mesh of 525 points, with a smearing of 0.1 eV.", "A metal's distant couplings converge slowly. In our test on 142 metals of up to 16 atoms, by the force theorem, a k-mesh 1.5 times as fine, with the couplings faded out by 36 Å, changed the mean-field temperature by a median 1%. It changed those stiffnesses and magnon speeds that we would give as values by a median 3%, and one in ten by over 14%, and it reversed the order's stability against small turns in 9 of the metals.", "The remaining notes are on the crystal's structure and ground state.", "The ground state's Fermi level lies about 1.1 eV below a gap of about 2.9 eV, with 2 holes between them for every 15 atoms.", "The crystal comes out as a metal with its U, which suits insulators: a U favours moments, and an order of charges or orbitals that would open a gap can be missed."]}, "run_times": {"this_property": ["r²SCAN single point (15 atoms, 100 k-points, spin-polarised, light settings): 25 s on 4 vCPUs (Intel Xeon).", "r²SCAN single point with exchange couplings (15 atoms, 525 k-points, spin-polarised): 12 min on 8 vCPUs (Intel Xeon).", "UppASD, classical Heisenberg Monte Carlo temperature scan with the model's ground state and spin waves (3 spins and 1,125 couplings per cell, supercells of some thousands of spins): 4.7 min on 2 vCPUs (AMD EPYC).", "Together these used 1.8 vCPU-hours."]}}